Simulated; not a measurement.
{"formula": "La15GdO24", "space_group": "C2", "property": "dielectric response", "method": {"name": "r²SCAN finite displacements for the vibrations and the Born charges, by forces and Berry phases, and HSE06 perturbation theory for the electronic permittivity, at 0 K, in its magnetic order", "program": "dft", "known_error": "In our tests of this method on magnetic insulators in which HSE06 gave a value, most of them with a U, the electronic permittivity was typically 5% from the measured one (12 crystals, whose mean errors reached 10%), and the static one typically 7% (15, many measured at room temperature, whose mean errors reached 21%)."}, "notes": ["Perturbation theory here doesn't take r²SCAN with spin, so the electronic permittivity is HSE06's, on the same structure.", "The indices and the reflectance, at normal incidence, hold well below the gap and above the vibrations, and the polarisability is by Clausius and Mossotti's relation. A single permittivity is a mean over directions, and the single index and the reflectance follow from the mean electronic permittivity. The principal indices are listed lowest first, and the birefringence is their spread.", "Tensors have x along a and y in the plane of a and b, and a Born tensor is that of the atom at its site's listed position, with a row for each direction of the field. An element's sites are numbered in the structure's order.", "The listed frequencies are harmonic, at Γ and transverse, with each degenerate set given once. Stability away from Γ wasn't calculated.", "The static permittivity is for a cell that keeps its shape, so it leaves out any part from a piezoelectric strain.", "The remaining notes are on the crystal's structure and ground state.", "The gap in r²SCAN is typically 20 to 30% too narrow, by our tests.", "r²SCAN can choose the wrong magnetic order, or give one to a crystal that really has none."], "caution": "The crystal's structure or ground state is in some doubt; see the notes after the results.", "structure": {"cell": {"a": 16.01, "b": 11.339, "c": 11.338, "beta": 134.86}, "sites": [["La", "2a", 0, 0.0005, 0], ["La", "2a", 0, 0.5, 0], ["La", "2b", 0, 0.5573, 0.5], ["La", "4c", 0.0006, 0.2776, 0.7494], ["La", "4c", 0.0019, 0.7813, 0.7497], ["La", "4c", 0.2198, 0.0301, 0.4716], ["La", "4c", 0.2222, 0.5286, 0.973], ["La", "4c", 0.2493, 0.2775, 0.7768], ["La", "4c", 0.2484, 0.7808, 0.7193], ["Gd", "2b", 0, 0.0606, 0.5], ["O", "4c", 0.0974, 0.9126, 0.4916], ["O", "4c", 0.1025, 0.1506, 0.2134], ["O", "4c", 0.1024, 0.4068, 0.7128], ["O", "4c", 0.1022, 0.6507, 0.9911], ["O", "4c", 0.1256, 0.1346, 0.769], ["O", "4c", 0.129, 0.4184, 0.2776], ["O", "4c", 0.1282, 0.6415, 0.4794], ["O", "4c", 0.1289, 0.9182, 0.9823], ["O", "4c", 0.1348, 0.1758, 0.5162], ["O", "4c", 0.1394, 0.3799, 0.0175], ["O", "4c", 0.1405, 0.6762, 0.7617], ["O", "4c", 0.14, 0.8804, 0.2638]], "relaxed_in": "r²SCAN", "starting_structure": "a guess, made by putting other elements into another crystal's structure, and relaxing or resizing it with learned potentials"}, "values": {"static_permittivity": 16.9, "electronic_permittivity": 3.73, "ionic_permittivity": 13.2, "refractive_index": 1.93, "principal_refractive_indices": [1.931, 1.931, 1.932], "birefringence": 0.001, "reflectance_below_the_gap": 0.101, "electronic_polarisability_Å3_per_formula_unit": 83.0, "static_permittivity_tensor": [[17.0, 0, 0], [0, 16.9, 0], [0, 0, 17.0]], "electronic_permittivity_tensor": [[3.73, 0, 0], [0, 3.73, 0], [0, 0, 3.73]], "born_charges_e": [{"site": "La1", "mean": 3.95, "tensor": [[3.69, 0, -0.18], [0, 3.78, 0], [-0.13, 0, 4.39]]}, {"site": "La2", "mean": 3.96, "tensor": [[4.43, 0, -0.09], [0, 3.8, 0], [-0.15, 0, 3.64]]}, {"site": "La3", "mean": 3.96, "tensor": [[3.61, 0, -0.16], [0, 3.84, 0], [-0.1, 0, 4.42]]}, {"site": "La4", "mean": 4.06, "tensor": [[4.59, -0.01, -0.05], [0.06, 4.07, 0.82], [-0.02, 0.8, 3.54]]}, {"site": "La5", "mean": 4.05, "tensor": [[3.53, -0.78, 0.01], [-0.76, 4.06, 0], [-0.03, 0.05, 4.57]]}, {"site": "La6", "mean": 3.95, "tensor": [[3.86, 0.24, -0.04], [0.27, 4.15, -0.3], [-0.05, -0.27, 3.83]]}, {"site": "La7", "mean": 3.96, "tensor": [[3.87, -0.28, -0.05], [-0.3, 4.13, 0.28], [-0.06, 0.22, 3.87]]}, {"site": "La8", "mean": 3.96, "tensor": [[3.96, 0.3, 0.21], [0.26, 3.9, 0.28], [0.21, 0.31, 4.02]]}, {"site": "La9", "mean": 3.95, "tensor": [[3.99, 0.31, 0.18], [0.27, 3.9, 0.28], [0.19, 0.3, 3.96]]}, {"site": "Gd", "mean": 3.71, "tensor": [[4.18, 0, -0.12], [0, 3.5, 0], [-0.18, 0, 3.44]]}, {"site": "O1", "mean": -2.59, "tensor": [[-2.5, 0.38, -0.04], [0.3, -2.85, 0.05], [0.01, 0.03, -2.44]]}, {"site": "O2", "mean": -2.65, "tensor": [[-2.52, -0.03, 0.01], [-0.04, -2.91, -0.34], [-0.03, -0.37, -2.52]]}, {"site": "O3", "mean": -2.66, "tensor": [[-2.55, 0.03, 0], [0.05, -2.93, 0.36], [-0.05, 0.38, -2.49]]}, {"site": "O4", "mean": -2.65, "tensor": [[-2.51, -0.36, -0.04], [-0.34, -2.91, -0.06], [0, -0.05, -2.53]]}, {"site": "O5", "mean": -2.6, "tensor": [[-2.39, 0.15, -0.17], [0.13, -2.42, 0.19], [-0.18, 0.11, -3.0]]}, {"site": "O6", "mean": -2.65, "tensor": [[-2.45, -0.15, -0.2], [-0.14, -2.49, -0.18], [-0.2, -0.12, -3.01]]}, {"site": "O7", "mean": -2.65, "tensor": [[-2.98, 0.11, -0.19], [0.17, -2.5, 0.16], [-0.19, 0.17, -2.46]]}, {"site": "O8", "mean": -2.66, "tensor": [[-3.05, -0.1, -0.18], [-0.16, -2.49, -0.17], [-0.17, -0.18, -2.45]]}, {"site": "O9", "mean": -2.64, "tensor": [[-2.44, 0.2, 0.19], [0.21, -2.52, -0.17], [0.23, -0.19, -2.96]]}, {"site": "O10", "mean": -2.66, "tensor": [[-2.49, -0.18, 0.19], [-0.23, -2.54, 0.17], [0.22, 0.19, -2.94]]}, {"site": "O11", "mean": -2.66, "tensor": [[-2.92, -0.21, 0.23], [-0.18, -2.56, 0.24], [0.2, 0.21, -2.49]]}, {"site": "O12", "mean": -2.64, "tensor": [[-2.94, 0.21, 0.24], [0.17, -2.54, -0.25], [0.19, -0.21, -2.45]]}], "infrared_active_frequencies_cm-1": [75, 80, 80, 81, 88, 89, 90, 90, 92, 94, 94, 95, 109, 110, 111, 114, 120, 120, 121, 126, 127, 127, 131, 131, 133, 140, 140, 141, 142, 144, 163, 168, 170, 172, 173, 174, 175, 176, 178, 178, 178, 179, 218, 218, 219, 224, 226, 228, 238, 243, 244, 245, 247, 248, 249, 251, 253, 254, 256, 257, 259, 259, 262, 272, 273, 273, 274, 275, 276, 277, 277, 283, 283, 285, 292, 298, 298, 298, 303, 305, 306, 306, 308, 313, 319, 320, 321, 326, 327, 341, 345, 347, 347, 348, 352, 354, 360, 361, 361, 365, 370, 374, 451, 472, 476, 477, 493, 494, 495, 499, 505, 506, 514, 515, 515, 518, 518], "permittivity_that_each_adds": [0.0, 0.03, 0.03, 0.02, 0.0, 0.0, 0.0, 0.0, 0.0, 0.0, 0.0, 0.0, 0.02, 0.0, 0.0, 0.0, 0.01, 0.01, 0.01, 0.02, 0.05, 0.04, 0.0, 0.0, 0.0, 0.01, 0.02, 0.01, 0.0, 0.0, 0.0, 0.0, 0.0, 0.01, 0.06, 0.0, 0.0, 0.0, 0.02, 0.01, 0.0, 0.0, 0.24, 0.02, 0.01, 1.7, 1.99, 1.72, 0.35, 0.32, 0.14, 0.36, 0.1, 0.0, 0.13, 0.14, 0.22, 0.01, 0.04, 0.03, 0.08, 0.24, 0.03, 0.02, 0.12, 0.01, 0.04, 0.28, 0.05, 0.0, 0.07, 1.32, 1.18, 1.45, 0.05, 0.01, 0.0, 0.0, 0.01, 0.01, 0.0, 0.0, 0.01, 0.01, 0.0, 0.01, 0.06, 0.04, 0.04, 0.0, 0.01, 0.0, 0.01, 0.01, 0.0, 0.02, 0.0, 0.0, 0.01, 0.01, 0.0, 0.0, 0.0, 0.0, 0.0, 0.0, 0.02, 0.02, 0.02, 0.0, 0.0, 0.0, 0.0, 0.0, 0.0, 0.0, 0.0], "other_optical_frequencies_cm-1": [], "highest_polar_longitudinal_frequency_cm-1": 555}, "ground_state": {"method": "r²SCAN", "program": "dft", "energy_above_hull_meV_per_atom": 5, "magnetic_order": "ferromagnetic", "kind_of_order_is_decided_in_this_method": false}, "notes_on_the_results": {"notes": ["Of the 13.2 that the ions add to the mean permittivity, 1.99 comes from the vibration at 226 cm⁻¹ (kinetic energy 85% O and 15% La), 1.72 from that at 228 cm⁻¹ (87% O and 12% La) and 1.70 from that at 224 cm⁻¹ (78% O and 21% La). The lowest vibration that adds 0.1 or more is at 218 cm⁻¹ (78% La and 16% O), and adds 0.24. The polar vibrations' mean frequency, weighted by what each adds and taken over inverse squares, is 242 cm⁻¹. That leaves out those under 109 cm⁻¹, which together add only 0.09.", "The lowest optical vibration's kinetic energy is 94% La, and the highest one's 97% O.", "For comparison, the crystal was relaxed again and calculated wholly in PBEsol. Its volume there is 2.5% smaller. Its gap on the k-mesh is then 3.41 eV. That gives a mean electronic permittivity of 4.35 and a static one of 17.3, with the lowest vibration at 75 cm⁻¹. That relaxation, and any run in PBEsol with phonons or Berry phases, count in this record's times, but not in its values.", "The remaining notes are on the crystal's structure and ground state.", "The magnetic order is undecided, since the lowest states are too close to rank with confidence. The spins lie 9.8 Å or more apart and hardly couple, so they would be paramagnetic at all but the lowest temperatures."]}, "run_times": {"this_property": ["r²SCAN finite-difference Γ-point phonons with their ground state (40 atoms, 16 k-points, spin-polarised): 75 min on 16 vCPUs (Intel Xeon).", "r²SCAN single point with Berry-phase polarisation, 121 runs (40 atoms, 3×3×3 k-mesh, spin-polarised): 61 s to 3.2 min each on 16 vCPUs, summing to 3.7 h.", "HSE06 single point (40 atoms, 4 k-points, spin-polarised): 90 s on 16 vCPUs (Intel Xeon).", "HSE06 DFPT permittivity and Born charges with their ground state (40 atoms, 4 k-points, further k-points of its own for the field's response, spin-polarised): 17 min on 32 vCPUs (Intel Xeon).", "PBEsol single point, 2 runs (40 atoms, spin-polarised): 23 s (16 k-points) and 59 s (4×4×4 k-mesh) on 16 vCPUs (AMD EPYC).", "PBEsol relaxation (40 atoms, 16 k-points, spin-polarised, 5 steps): 36 s on 16 vCPUs (AMD EPYC).", "PBEsol single point with band energies, 2 runs (40 atoms, 4×4×4 k-mesh, spin-polarised): 96 s (bands at 11 k-points) and 2.2 min (bands at 53 k-points) on 16 vCPUs (AMD EPYC).", "PBEsol DFPT Γ-point phonons, permittivity and Born charges with their ground state (40 atoms, 16 k-points, further k-points of its own for the field's response, spin-polarised): 8.7 min on 16 vCPUs (Intel Xeon).", "Together these used 93 vCPU-hours."]}}